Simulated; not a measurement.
{"material": "amorphous Y₀.₉Ge₀.₁O₁.₅₅ on GaN", "family": "amorphous insulators on GaN and silicon carbide", "design": {"channel": "GaN", "host": "Y", "guest": "Ge", "share": 0.1, "nitrogen": 0}, "what": "one periodic stack of amorphous Y₀.₉Ge₀.₁O₁.₅₅ and GaN(0001), with two interfaces", "formula": "Ga120Y36Ge4H18N120O71", "method": "Quenched from the melt with the learned potential PET-MAD, and partly relaxed in r²SCAN with the channel's inner planes held. The barriers use this stack's line-up, HSE06 edges for the channel, and dielectric-dependent PBE0 edges for the vibrating glass. The channel is two mirrored halves, whose backs are capped with hydrogen and face each other across a gap.", "check_against_measurements": {"summary": "Barriers for holes were compared with 18 photoemission values from three groups, mostly of simple oxides on GaN. A change of insulator within one group's values was 0.63 eV off, against 1.03 eV for predicting no change, but among the metal oxides alone it was hardly better than predicting no change. Barriers for electrons failed the same check (1.6 eV off, no better than no change), and oxynitrides, the interface's own dipole and the other properties are unchecked.", "properties": {"barrier for holes": {"bar": "missed, with an error in a change of 0.63 eV, where 0.5 was allowed and predicting no change gives 1.03", "least_change_taken_as_resolved": "0.65 eV"}}, "failed": {"barrier for electrons": "an error in a change of 1.63 eV, against a bar of 0.50 and 1.60 for predicting no change"}}, "known_limit": "Against 12 measured cases on GaN and SiC, ten of this method's conduction edges were within about 0.8 eV, as often high as low. MgO's was about 3 eV too low, and that of an oxide of Al and Ti 1.5 eV too high. So a change in the barrier for electrons between insulators was no better than predicting none.", "caveats": ["By our own rule, a cell is partly crystallised if its cations' strongest Bragg peak is over half a perfect crystal's. Glassy ones have 0.15 to 0.4 of it, and some lie between.", "The hybrid's gaps of these glasses can miss those of real films by about 2 eV either way. Silica's is 9.9 eV against a measured 8.9 (Afanas'ev and Stesmans, 2000), and MgO's barriers on GaN are 2.3 eV for holes and 0.1 for electrons, against a measured 1.2 and 2.8 (Supardan and colleagues, 2019)."], "quench_ps": 13.8, "partly_crystallised": false, "strongest_bragg_peak_of_the_cations": 0.332, "barriers_ev": {"electrons": 1.323, "holes": 1.191}, "r2scan_gap_at_one_k_point_ev": 2.065, "largest_force_left_ev_angstrom": 0.355, "structure_from_learned_potential": {"lattice_angstrom": [[9.567, 5.524, 0.0], [-9.567, 5.524, 0.0], [0.0, 0.0, 45.903]], "sites_fractional": [["Ga", 0.9966, 0.5009, 0.6122], ["Ga", 0.1571, 0.826, 0.608], ["Ga", 0.9985, 0.0045, 0.6124], ["Ga", 0.1661, 0.3369, 0.6086], ["Ga", 0.3356, 0.6752, 0.613], ["Ga", 0.3265, 0.158, 0.6094], ["Ga", 0.4963, 0.4972, 0.6128], ["Ga", 0.6673, 0.8296, 0.6125], ["Ga", 0.4988, 0.001, 0.6113], ["Ga", 0.658, 0.3355, 0.6105], ["Ga", 0.8338, 0.6686, 0.6106], ["Ga", 0.8279, 0.1676, 0.6096], ["N", 0.1641, 0.6612, 0.5968], ["N", 0.3289, 0.9919, 0.596], ["N", 0.163, 0.1676, 0.5968], ["N", 0.3337, 0.5054, 0.5982], ["N", 0.5039, 0.836, 0.5975], ["N", 0.4908, 0.3308, 0.5965], ["N", 0.664, 0.662, 0.5977], ["N", 0.8309, 0.001, 0.5979], ["N", 0.6634, 0.1696, 0.5973], ["N", 0.8309, 0.5001, 0.5973], ["N", 0.9955, 0.8389, 0.5968], ["N", 0.9961, 0.3347, 0.5971], ["Ga", 0.1669, 0.6651, 0.5546], ["Ga", 0.3334, 0.9991, 0.5541], ["Ga", 0.1659, 0.1662, 0.5544], ["Ga", 0.3344, 0.5016, 0.5552], ["Ga", 0.5006, 0.8335, 0.5552], ["Ga", 0.4989, 0.3337, 0.5545], ["Ga", 0.666, 0.6658, 0.5551], ["Ga", 0.8329, 0.9995, 0.5551], ["Ga", 0.6658, 0.1669, 0.5546], ["Ga", 0.8334, 0.5001, 0.5548], ["Ga", 0.999, 0.8346, 0.5543], ["Ga", 0.9992, 0.3341, 0.5544], ["N", 0.0, 0.5, 0.5407], ["N", 0.1667, 0.8333, 0.5407], ["N", 0.0, 0.0, 0.5407], ["N", 0.1667, 0.3333, 0.5407], ["N", 0.3333, 0.6667, 0.5407], ["N", 0.3333, 0.1667, 0.5407], ["N", 0.5, 0.5, 0.5407], ["N", 0.6667, 0.8333, 0.5407], ["N", 0.5, 0.0, 0.5407], ["N", 0.6667, 0.3333, 0.5407], ["N", 0.8333, 0.6667, 0.5407], ["N", 0.8333, 0.1667, 0.5407], ["Ga", 0.0, 0.5, 0.4981], ["Ga", 0.1667, 0.8333, 0.4981], ["Ga", 0.0, 0.0, 0.4981], ["Ga", 0.1667, 0.3333, 0.4981], ["Ga", 0.3333, 0.6667, 0.4981], ["Ga", 0.3333, 0.1667, 0.4981], ["Ga", 0.5, 0.5, 0.4981], ["Ga", 0.6667, 0.8333, 0.4981], ["Ga", 0.5, 0.0, 0.4981], ["Ga", 0.6667, 0.3333, 0.4981], ["Ga", 0.8333, 0.6667, 0.4981], ["Ga", 0.8333, 0.1667, 0.4981], ["N", 0.1667, 0.6667, 0.4841], ["N", 0.3333, 1.0, 0.4841], ["N", 0.1667, 0.1667, 0.4841], ["N", 0.3333, 0.5, 0.4841], ["N", 0.5, 0.8333, 0.4841], ["N", 0.5, 0.3333, 0.4841], ["N", 0.6667, 0.6667, 0.4841], ["N", 0.8333, 1.0, 0.4841], ["N", 0.6667, 0.1667, 0.4841], ["N", 0.8333, 0.5, 0.4841], ["N", 0.0, 0.8333, 0.4841], ["N", 1.0, 0.3333, 0.4841], ["Ga", 0.1667, 0.6667, 0.4415], ["Ga", 0.3333, 1.0, 0.4415], ["Ga", 0.1667, 0.1667, 0.4415], ["Ga", 0.3333, 0.5, 0.4415], ["Ga", 0.5, 0.8333, 0.4415], ["Ga", 0.5, 0.3333, 0.4415], ["Ga", 0.6667, 0.6667, 0.4415], ["Ga", 0.8333, 1.0, 0.4415], ["Ga", 0.6667, 0.1667, 0.4415], ["Ga", 0.8333, 0.5, 0.4415], ["Ga", 0.0, 0.8333, 0.4415], ["Ga", 1.0, 0.3333, 0.4415], ["N", 0.0, 0.5, 0.4276], ["N", 0.1667, 0.8333, 0.4276], ["N", 0.0, 0.0, 0.4276], ["N", 0.1667, 0.3333, 0.4276], ["N", 0.3333, 0.6667, 0.4276], ["N", 0.3333, 0.1667, 0.4276], ["N", 0.5, 0.5, 0.4276], ["N", 0.6667, 0.8333, 0.4276], ["N", 0.5, 0.0, 0.4276], ["N", 0.6667, 0.3333, 0.4276], ["N", 0.8333, 0.6667, 0.4276], ["N", 0.8333, 0.1667, 0.4276], ["Ga", 0.0, 0.5, 0.3849], ["Ga", 0.1667, 0.8333, 0.3849], ["Ga", 0.0, 0.0, 0.3849], ["Ga", 0.1667, 0.3333, 0.3849], ["Ga", 0.3333, 0.6667, 0.3849], ["Ga", 0.3333, 0.1667, 0.3849], ["Ga", 0.5, 0.5, 0.3849], ["Ga", 0.6667, 0.8333, 0.3849], ["Ga", 0.5, 0.0, 0.3849], ["Ga", 0.6667, 0.3333, 0.3849], ["Ga", 0.8333, 0.6667, 0.3849], ["Ga", 0.8333, 0.1667, 0.3849], ["N", 0.1667, 0.6667, 0.371], ["N", 0.3333, 1.0, 0.371], ["N", 0.1667, 0.1667, 0.371], ["N", 0.3333, 0.5, 0.371], ["N", 0.5, 0.8333, 0.371], ["N", 0.5, 0.3333, 0.371], ["N", 0.6667, 0.6667, 0.371], ["N", 0.8333, 1.0, 0.371], ["N", 0.6667, 0.1667, 0.371], ["N", 0.8333, 0.5, 0.371], ["N", 0.0, 0.8333, 0.371], ["N", 1.0, 0.3333, 0.371], ["H", 0.3333, 1.0, 0.3488], ["H", 0.1667, 0.1667, 0.3488], ["H", 0.3333, 0.5, 0.3488], ["H", 0.5, 0.8333, 0.3488], ["H", 0.6667, 0.6667, 0.3488], ["H", 0.6667, 0.1667, 0.3488], ["H", 0.8333, 0.5, 0.3488], ["H", 0.0, 0.8333, 0.3488], ["H", 1.0, 0.3333, 0.3488], ["Ga", 0.0054, 0.504, 0.0023], ["Ga", 0.1706, 0.8321, 0.9969], ["Ga", 0.0052, 0.0022, 0.9976], ["Ga", 0.174, 0.3358, 0.9971], ["Ga", 0.3356, 0.6697, 0.0001], ["Ga", 0.3418, 0.167, 0.9984], ["Ga", 0.506, 0.507, 0.0003], ["Ga", 0.6678, 0.8344, 0.9991], ["Ga", 0.503, 0.9972, 0.9999], ["Ga", 0.6686, 0.339, 0.0006], ["Ga", 0.8384, 0.6692, 0.9993], ["Ga", 0.8355, 0.1703, 0.0083], ["N", 0.1703, 0.6702, 0.0148], ["N", 0.3376, 0.0001, 0.0132], ["N", 0.1723, 0.1686, 0.0119], ["N", 0.3347, 0.5013, 0.0136], ["N", 0.5037, 0.8334, 0.0146], ["N", 0.5015, 0.3364, 0.014], ["N", 0.6733, 0.6722, 0.0142], ["N", 0.8376, 0.0024, 0.0131], ["N", 0.6678, 0.1696, 0.0145], ["N", 0.8366, 0.502, 0.0147], ["N", 0.0047, 0.8371, 0.0128], ["N", 0.007, 0.3342, 0.014], ["Ga", 0.1681, 0.6687, 0.0566], ["Ga", 0.333, 0.9997, 0.0558], ["Ga", 0.1678, 0.1672, 0.0553], ["Ga", 0.3334, 0.5002, 0.056], ["Ga", 0.5004, 0.833, 0.0566], ["Ga", 0.4993, 0.3335, 0.0564], ["Ga", 0.6678, 0.6673, 0.0563], ["Ga", 0.834, 0.9976, 0.0569], ["Ga", 0.6644, 0.1668, 0.0575], ["Ga", 0.8335, 0.5007, 0.0567], ["Ga", 0.0012, 0.8337, 0.0555], ["Ga", 0.0036, 0.3355, 0.0574], ["N", 0.0, 0.5, 0.0705], ["N", 0.1667, 0.8333, 0.0705], ["N", 0.0, 0.0, 0.0705], ["N", 0.1667, 0.3333, 0.0705], ["N", 0.3333, 0.6667, 0.0705], ["N", 0.3333, 0.1667, 0.0705], ["N", 0.5, 0.5, 0.0705], ["N", 0.6667, 0.8333, 0.0705], ["N", 0.5, 0.0, 0.0705], ["N", 0.6667, 0.3333, 0.0705], ["N", 0.8333, 0.6667, 0.0705], ["N", 0.8333, 0.1667, 0.0705], ["Ga", 0.0, 0.5, 0.1132], ["Ga", 0.1667, 0.8333, 0.1132], ["Ga", 0.0, 0.0, 0.1132], ["Ga", 0.1667, 0.3333, 0.1132], ["Ga", 0.3333, 0.6667, 0.1132], ["Ga", 0.3333, 0.1667, 0.1132], ["Ga", 0.5, 0.5, 0.1132], ["Ga", 0.6667, 0.8333, 0.1132], ["Ga", 0.5, 0.0, 0.1132], ["Ga", 0.6667, 0.3333, 0.1132], ["Ga", 0.8333, 0.6667, 0.1132], ["Ga", 0.8333, 0.1667, 0.1132], ["N", 0.1667, 0.6667, 0.1271], ["N", 0.3333, 1.0, 0.1271], ["N", 0.1667, 0.1667, 0.1271], ["N", 0.3333, 0.5, 0.1271], ["N", 0.5, 0.8333, 0.1271], ["N", 0.5, 0.3333, 0.1271], ["N", 0.6667, 0.6667, 0.1271], ["N", 0.8333, 1.0, 0.1271], ["N", 0.6667, 0.1667, 0.1271], ["N", 0.8333, 0.5, 0.1271], ["N", 0.0, 0.8333, 0.1271], ["N", 1.0, 0.3333, 0.1271], ["Ga", 0.1667, 0.6667, 0.1697], ["Ga", 0.3333, 1.0, 0.1697], ["Ga", 0.1667, 0.1667, 0.1697], ["Ga", 0.3333, 0.5, 0.1697], ["Ga", 0.5, 0.8333, 0.1697], ["Ga", 0.5, 0.3333, 0.1697], ["Ga", 0.6667, 0.6667, 0.1697], ["Ga", 0.8333, 1.0, 0.1697], ["Ga", 0.6667, 0.1667, 0.1697], ["Ga", 0.8333, 0.5, 0.1697], ["Ga", 0.0, 0.8333, 0.1697], ["Ga", 1.0, 0.3333, 0.1697], ["N", 0.0, 0.5, 0.1837], ["N", 0.1667, 0.8333, 0.1837], ["N", 0.0, 0.0, 0.1837], ["N", 0.1667, 0.3333, 0.1837], ["N", 0.3333, 0.6667, 0.1837], ["N", 0.3333, 0.1667, 0.1837], ["N", 0.5, 0.5, 0.1837], ["N", 0.6667, 0.8333, 0.1837], ["N", 0.5, 0.0, 0.1837], ["N", 0.6667, 0.3333, 0.1837], ["N", 0.8333, 0.6667, 0.1837], ["N", 0.8333, 0.1667, 0.1837], ["Ga", 0.0, 0.5, 0.2263], ["Ga", 0.1667, 0.8333, 0.2263], ["Ga", 0.0, 0.0, 0.2263], ["Ga", 0.1667, 0.3333, 0.2263], ["Ga", 0.3333, 0.6667, 0.2263], ["Ga", 0.3333, 0.1667, 0.2263], ["Ga", 0.5, 0.5, 0.2263], ["Ga", 0.6667, 0.8333, 0.2263], ["Ga", 0.5, 0.0, 0.2263], ["Ga", 0.6667, 0.3333, 0.2263], ["Ga", 0.8333, 0.6667, 0.2263], ["Ga", 0.8333, 0.1667, 0.2263], ["N", 0.1667, 0.6667, 0.2403], ["N", 0.3333, 1.0, 0.2403], ["N", 0.1667, 0.1667, 0.2403], ["N", 0.3333, 0.5, 0.2403], ["N", 0.5, 0.8333, 0.2403], ["N", 0.5, 0.3333, 0.2403], ["N", 0.6667, 0.6667, 0.2403], ["N", 0.8333, 1.0, 0.2403], ["N", 0.6667, 0.1667, 0.2403], ["N", 0.8333, 0.5, 0.2403], ["N", 0.0, 0.8333, 0.2403], ["N", 1.0, 0.3333, 0.2403], ["H", 0.3333, 1.0, 0.2625], ["H", 0.1667, 0.1667, 0.2625], ["H", 0.3333, 0.5, 0.2625], ["H", 0.5, 0.8333, 0.2625], ["H", 0.6667, 0.6667, 0.2625], ["H", 0.6667, 0.1667, 0.2625], ["H", 0.8333, 0.5, 0.2625], ["H", 0.0, 0.8333, 0.2625], ["H", 1.0, 0.3333, 0.2625], ["O", 0.0704, 0.8981, 0.8895], ["Y", 0.49, 0.0618, 0.8571], ["O", 0.7081, 0.0896, 0.8506], ["O", 0.3628, 0.6034, 0.9048], ["Y", 0.9517, 0.5411, 0.8069], ["O", 0.4631, 0.978, 0.9014], ["O", 0.5338, 0.998, 0.9607], ["O", 0.5612, 0.4578, 0.847], ["O", 0.8911, 0.6853, 0.7853], ["O", 0.1791, 0.5166, 0.7138], ["O", 0.8596, 0.1452, 0.7689], ["Y", 0.2698, 0.7048, 0.7391], ["O", 0.2574, 0.3193, 0.8416], ["O", 0.3604, 0.1686, 0.9576], ["Y", 0.0095, 0.6884, 0.8763], ["Y", 0.8505, 0.481, 0.9369], ["O", 0.1177, 0.7817, 0.6468], ["O", 0.6988, 0.9694, 0.7192], ["O", 0.4847, 0.4852, 0.6534], ["Y", 0.9361, 0.0071, 0.7861], ["O", 0.5138, 0.6814, 0.7008], ["O", 0.8361, 0.6535, 0.9594], ["O", 0.0106, 0.1934, 0.7021], ["Y", 0.8498, 0.0465, 0.9319], ["O", 0.0385, 0.9685, 0.7512], ["O", 0.3027, 0.1135, 0.6478], ["Ge", 0.9779, 0.6466, 0.6714], ["Y", 0.4288, 0.2926, 0.8146], ["O", 0.271, 0.1813, 0.9026], ["O", 0.397, 0.8915, 0.7107], ["Y", 0.7697, 0.3204, 0.6784], ["O", 0.4318, 0.6804, 0.7606], ["Y", 0.3933, 0.43, 0.7512], ["Y", 0.6714, 0.3831, 0.7433], ["O", 0.5634, 0.2342, 0.7075], ["Y", 0.4871, 0.8235, 0.9294], ["O", 0.3336, 0.6816, 0.9604], ["O", 0.6785, 0.8469, 0.959], ["Y", 0.9735, 0.7499, 0.7422], ["Y", 0.236, 0.887, 0.8092], ["O", 0.7006, 0.862, 0.905], ["Y", 0.0404, 0.0099, 0.7043], ["O", 0.1887, 0.3493, 0.956], ["Y", 0.487, 0.7529, 0.8064], ["O", 0.2587, 0.0623, 0.7039], ["O", 0.5925, 0.0939, 0.7621], ["Y", 0.1406, 0.1042, 0.8645], ["O", 0.6238, 0.5484, 0.734], ["O", 0.221, 0.8572, 0.7615], ["O", 0.9566, 0.989, 0.8318], ["Ge", 0.9988, 0.1948, 0.6642], ["O", 0.9697, 0.4958, 0.6536], ["O", 0.149, 0.3385, 0.6496], ["O", 0.1753, 0.3112, 0.7721], ["Y", 0.1765, 0.5193, 0.9336], ["Y", 0.3903, 0.0616, 0.7392], ["Y", 0.4212, 0.539, 0.8646], ["O", 0.2914, 0.0711, 0.8353], ["O", 0.7812, 0.3834, 0.7813], ["Y", 0.6861, 0.6721, 0.9325], ["O", 0.1077, 0.714, 0.8345], ["O", 0.7915, 0.2075, 0.9246], ["O", 0.6125, 0.7345, 0.8434], ["Y", 0.5643, 0.1598, 0.9319], ["O", 0.8331, 0.5312, 0.6992], ["O", 0.3396, 0.3647, 0.7064], ["Y", 0.6823, 0.6394, 0.6812], ["O", 0.4384, 0.9154, 0.8193], ["Y", 0.2908, 0.9264, 0.6727], ["O", 0.5429, 0.4833, 0.901], ["Y", 0.5546, 0.8732, 0.6783], ["O", 0.3173, 0.5957, 0.8305], ["O", 0.0037, 0.0154, 0.957], ["O", 0.6315, 0.3374, 0.6498], ["Y", 0.0407, 0.3526, 0.7422], ["Ge", 0.6734, 0.4691, 0.8764], ["Y", 0.7266, 0.1957, 0.8054], ["O", 0.6809, 0.814, 0.652], ["O", 0.5776, 0.231, 0.826], ["Y", 0.8693, 0.2814, 0.8786], ["O", 0.5007, 0.0039, 0.6513], ["Y", 0.1631, 0.9887, 0.9326], ["O", 0.0084, 0.5018, 0.8996], ["Y", 0.7074, 0.6377, 0.8147], ["O", 0.8433, 0.1865, 0.6517], ["O", 0.8436, 0.8036, 0.7122], ["Y", 0.3706, 0.3498, 0.9339], ["Y", 0.4296, 0.2747, 0.6776], ["O", 0.7189, 0.8343, 0.7864], ["O", 0.6695, 0.3119, 0.888], ["O", 0.5184, 0.5257, 0.9607], ["Y", 0.6464, 0.7594, 0.7409], ["O", 0.8509, 0.6735, 0.6512], ["O", 0.8214, 0.5575, 0.8471], ["Y", 0.3147, 0.5149, 0.6791], ["O", 0.1751, 0.8367, 0.9576], ["O", 0.667, 0.3389, 0.9607], ["Ge", 0.7307, 0.1096, 0.741], ["O", 0.9474, 0.1276, 0.8871], ["O", 0.0001, 0.0409, 0.6536], ["Y", 0.1587, 0.4064, 0.813], ["O", 0.8054, 0.6007, 0.9012], ["O", 0.818, 0.276, 0.7242], ["O", 0.0892, 0.7512, 0.7009], ["O", 0.1001, 0.5316, 0.7739], ["O", 0.9438, 0.3483, 0.8292], ["O", 0.3521, 0.7008, 0.6529], ["Y", 0.776, 0.941, 0.8612], ["O", 0.4449, 0.2615, 0.7642], ["O", 0.5091, 0.5122, 0.7942], ["O", 0.0128, 0.4954, 0.963]]}, "structure_after_r2scan": {"lattice_angstrom": [[9.567, 5.524, 0.0], [-9.567, 5.524, 0.0], [0.0, 0.0, 45.903]], "sites_fractional": [["Ga", 0.9971, 0.5017, 0.6133], ["Ga", 0.157, 0.826, 0.6084], ["Ga", 0.9987, 0.0035, 0.6124], ["Ga", 0.166, 0.3365, 0.6096], ["Ga", 0.3348, 0.6743, 0.6131], ["Ga", 0.3271, 0.1588, 0.61], ["Ga", 0.4946, 0.4953, 0.6124], ["Ga", 0.666, 0.8292, 0.6123], ["Ga", 0.4985, 0.0004, 0.6114], ["Ga", 0.6593, 0.3351, 0.6111], ["Ga", 0.8329, 0.6679, 0.6101], ["Ga", 0.8288, 0.1669, 0.6107], ["N", 0.1636, 0.6612, 0.5972], ["N", 0.3284, 0.992, 0.5964], ["N", 0.1631, 0.1678, 0.5971], ["N", 0.3324, 0.5043, 0.5983], ["N", 0.5024, 0.8351, 0.5975], ["N", 0.4922, 0.33, 0.5967], ["N", 0.6627, 0.6612, 0.5976], ["N", 0.8312, 0.0009, 0.5982], ["N", 0.6648, 0.1693, 0.5978], ["N", 0.8317, 0.4997, 0.5976], ["N", 0.9955, 0.838, 0.5967], ["N", 0.9964, 0.335, 0.5981], ["Ga", 0.1666, 0.6649, 0.5548], ["Ga", 0.3333, 0.9989, 0.5543], ["Ga", 0.166, 0.1664, 0.5546], ["Ga", 0.334, 0.5015, 0.5553], ["Ga", 0.5003, 0.8334, 0.5552], ["Ga", 0.499, 0.3334, 0.5546], ["Ga", 0.6658, 0.6658, 0.555], ["Ga", 0.8329, 0.9997, 0.5552], ["Ga", 0.6662, 0.1669, 0.5549], ["Ga", 0.8335, 0.4998, 0.555], ["Ga", 0.9992, 0.8346, 0.5543], ["Ga", 0.9994, 0.3342, 0.555], ["N", 0.0, 0.5, 0.5407], ["N", 0.1667, 0.8333, 0.5407], ["N", 0.0, 0.0, 0.5407], ["N", 0.1667, 0.3333, 0.5407], ["N", 0.3333, 0.6667, 0.5407], ["N", 0.3333, 0.1667, 0.5407], ["N", 0.5, 0.5, 0.5407], ["N", 0.6667, 0.8333, 0.5407], ["N", 0.5, 0.0, 0.5407], ["N", 0.6667, 0.3333, 0.5407], ["N", 0.8333, 0.6667, 0.5407], ["N", 0.8333, 0.1667, 0.5407], ["Ga", 0.0, 0.5, 0.4981], ["Ga", 0.1667, 0.8333, 0.4981], ["Ga", 0.0, 0.0, 0.4981], ["Ga", 0.1667, 0.3333, 0.4981], ["Ga", 0.3333, 0.6667, 0.4981], ["Ga", 0.3333, 0.1667, 0.4981], ["Ga", 0.5, 0.5, 0.4981], ["Ga", 0.6667, 0.8333, 0.4981], ["Ga", 0.5, 0.0, 0.4981], ["Ga", 0.6667, 0.3333, 0.4981], ["Ga", 0.8333, 0.6667, 0.4981], ["Ga", 0.8333, 0.1667, 0.4981], ["N", 0.1667, 0.6667, 0.4841], ["N", 0.3333, 1.0, 0.4841], ["N", 0.1667, 0.1667, 0.4841], ["N", 0.3333, 0.5, 0.4841], ["N", 0.5, 0.8333, 0.4841], ["N", 0.5, 0.3333, 0.4841], ["N", 0.6667, 0.6667, 0.4841], ["N", 0.8333, 1.0, 0.4841], ["N", 0.6667, 0.1667, 0.4841], ["N", 0.8333, 0.5, 0.4841], ["N", 0.0, 0.8333, 0.4841], ["N", 1.0, 0.3333, 0.4841], ["Ga", 0.1667, 0.6667, 0.4415], ["Ga", 0.3333, 1.0, 0.4415], ["Ga", 0.1667, 0.1667, 0.4415], ["Ga", 0.3333, 0.5, 0.4415], ["Ga", 0.5, 0.8333, 0.4415], ["Ga", 0.5, 0.3333, 0.4415], ["Ga", 0.6667, 0.6667, 0.4415], ["Ga", 0.8333, 1.0, 0.4415], ["Ga", 0.6667, 0.1667, 0.4415], ["Ga", 0.8333, 0.5, 0.4415], ["Ga", 0.0, 0.8333, 0.4415], ["Ga", 1.0, 0.3333, 0.4415], ["N", 0.0, 0.5, 0.4276], ["N", 0.1667, 0.8333, 0.4276], ["N", 0.0, 0.0, 0.4276], ["N", 0.1667, 0.3333, 0.4276], ["N", 0.3333, 0.6667, 0.4276], ["N", 0.3333, 0.1667, 0.4276], ["N", 0.5, 0.5, 0.4276], ["N", 0.6667, 0.8333, 0.4276], ["N", 0.5, 0.0, 0.4276], ["N", 0.6667, 0.3333, 0.4276], ["N", 0.8333, 0.6667, 0.4276], ["N", 0.8333, 0.1667, 0.4276], ["Ga", 0.0, 0.5, 0.3849], ["Ga", 0.1667, 0.8333, 0.3849], ["Ga", 0.0, 0.0, 0.3849], ["Ga", 0.1667, 0.3333, 0.3849], ["Ga", 0.3333, 0.6667, 0.3849], ["Ga", 0.3333, 0.1667, 0.3849], ["Ga", 0.5, 0.5, 0.3849], ["Ga", 0.6667, 0.8333, 0.3849], ["Ga", 0.5, 0.0, 0.3849], ["Ga", 0.6667, 0.3333, 0.3849], ["Ga", 0.8333, 0.6667, 0.3849], ["Ga", 0.8333, 0.1667, 0.3849], ["N", 0.1667, 0.6667, 0.371], ["N", 0.3333, 1.0, 0.371], ["N", 0.1667, 0.1667, 0.371], ["N", 0.3333, 0.5, 0.371], ["N", 0.5, 0.8333, 0.371], ["N", 0.5, 0.3333, 0.371], ["N", 0.6667, 0.6667, 0.371], ["N", 0.8333, 1.0, 0.371], ["N", 0.6667, 0.1667, 0.371], ["N", 0.8333, 0.5, 0.371], ["N", 0.0, 0.8333, 0.371], ["N", 1.0, 0.3333, 0.371], ["H", 0.3333, 1.0, 0.3488], ["H", 0.1667, 0.1667, 0.3488], ["H", 0.3333, 0.5, 0.3488], ["H", 0.5, 0.8333, 0.3488], ["H", 0.6667, 0.6667, 0.3488], ["H", 0.6667, 0.1667, 0.3488], ["H", 0.8333, 0.5, 0.3488], ["H", 0.0, 0.8333, 0.3488], ["H", 1.0, 0.3333, 0.3488], ["Ga", 0.0041, 0.5019, 0.0018], ["Ga", 0.1703, 0.8313, 0.9976], ["Ga", 0.0042, 0.0008, 0.998], ["Ga", 0.1738, 0.3342, 0.9975], ["Ga", 0.3347, 0.6681, 0.0], ["Ga", 0.341, 0.1661, 0.9987], ["Ga", 0.5054, 0.5047, 0.0002], ["Ga", 0.6669, 0.8322, 0.999], ["Ga", 0.5021, 0.9959, 0.9995], ["Ga", 0.6674, 0.3359, 0.0003], ["Ga", 0.8377, 0.6667, 0.9991], ["Ga", 0.8351, 0.1694, 0.0081], ["N", 0.1692, 0.668, 0.0147], ["N", 0.3375, 0.9992, 0.0134], ["N", 0.1715, 0.1672, 0.0123], ["N", 0.3351, 0.5005, 0.0136], ["N", 0.5031, 0.8322, 0.0144], ["N", 0.5016, 0.3351, 0.0141], ["N", 0.6727, 0.6704, 0.014], ["N", 0.8364, 0.0009, 0.0131], ["N", 0.6669, 0.1674, 0.0144], ["N", 0.8355, 0.4995, 0.0145], ["N", 0.0034, 0.8352, 0.0129], ["N", 0.0069, 0.3331, 0.0141], ["Ga", 0.1678, 0.6683, 0.0565], ["Ga", 0.3332, 0.9996, 0.0558], ["Ga", 0.1677, 0.167, 0.0554], ["Ga", 0.3336, 0.5002, 0.056], ["Ga", 0.5002, 0.8329, 0.0564], ["Ga", 0.4994, 0.3334, 0.0563], ["Ga", 0.6676, 0.6669, 0.0562], ["Ga", 0.8338, 0.9976, 0.0568], ["Ga", 0.6642, 0.1666, 0.0573], ["Ga", 0.8333, 0.5005, 0.0566], ["Ga", 0.0008, 0.8333, 0.0555], ["Ga", 0.0036, 0.3354, 0.0572], ["N", 0.0, 0.5, 0.0705], ["N", 0.1667, 0.8333, 0.0705], ["N", 0.0, 0.0, 0.0705], ["N", 0.1667, 0.3333, 0.0705], ["N", 0.3333, 0.6667, 0.0705], ["N", 0.3333, 0.1667, 0.0705], ["N", 0.5, 0.5, 0.0705], ["N", 0.6667, 0.8333, 0.0705], ["N", 0.5, 0.0, 0.0705], ["N", 0.6667, 0.3333, 0.0705], ["N", 0.8333, 0.6667, 0.0705], ["N", 0.8333, 0.1667, 0.0705], ["Ga", 0.0, 0.5, 0.1132], ["Ga", 0.1667, 0.8333, 0.1132], ["Ga", 0.0, 0.0, 0.1132], ["Ga", 0.1667, 0.3333, 0.1132], ["Ga", 0.3333, 0.6667, 0.1132], ["Ga", 0.3333, 0.1667, 0.1132], ["Ga", 0.5, 0.5, 0.1132], ["Ga", 0.6667, 0.8333, 0.1132], ["Ga", 0.5, 0.0, 0.1132], ["Ga", 0.6667, 0.3333, 0.1132], ["Ga", 0.8333, 0.6667, 0.1132], ["Ga", 0.8333, 0.1667, 0.1132], ["N", 0.1667, 0.6667, 0.1271], ["N", 0.3333, 1.0, 0.1271], ["N", 0.1667, 0.1667, 0.1271], ["N", 0.3333, 0.5, 0.1271], ["N", 0.5, 0.8333, 0.1271], ["N", 0.5, 0.3333, 0.1271], ["N", 0.6667, 0.6667, 0.1271], ["N", 0.8333, 1.0, 0.1271], ["N", 0.6667, 0.1667, 0.1271], ["N", 0.8333, 0.5, 0.1271], ["N", 0.0, 0.8333, 0.1271], ["N", 1.0, 0.3333, 0.1271], ["Ga", 0.1667, 0.6667, 0.1697], ["Ga", 0.3333, 1.0, 0.1697], ["Ga", 0.1667, 0.1667, 0.1697], ["Ga", 0.3333, 0.5, 0.1697], ["Ga", 0.5, 0.8333, 0.1697], ["Ga", 0.5, 0.3333, 0.1697], ["Ga", 0.6667, 0.6667, 0.1697], ["Ga", 0.8333, 1.0, 0.1697], ["Ga", 0.6667, 0.1667, 0.1697], ["Ga", 0.8333, 0.5, 0.1697], ["Ga", 0.0, 0.8333, 0.1697], ["Ga", 1.0, 0.3333, 0.1697], ["N", 0.0, 0.5, 0.1837], ["N", 0.1667, 0.8333, 0.1837], ["N", 0.0, 0.0, 0.1837], ["N", 0.1667, 0.3333, 0.1837], ["N", 0.3333, 0.6667, 0.1837], ["N", 0.3333, 0.1667, 0.1837], ["N", 0.5, 0.5, 0.1837], ["N", 0.6667, 0.8333, 0.1837], ["N", 0.5, 0.0, 0.1837], ["N", 0.6667, 0.3333, 0.1837], ["N", 0.8333, 0.6667, 0.1837], ["N", 0.8333, 0.1667, 0.1837], ["Ga", 0.0, 0.5, 0.2263], ["Ga", 0.1667, 0.8333, 0.2263], ["Ga", 0.0, 0.0, 0.2263], ["Ga", 0.1667, 0.3333, 0.2263], ["Ga", 0.3333, 0.6667, 0.2263], ["Ga", 0.3333, 0.1667, 0.2263], ["Ga", 0.5, 0.5, 0.2263], ["Ga", 0.6667, 0.8333, 0.2263], ["Ga", 0.5, 0.0, 0.2263], ["Ga", 0.6667, 0.3333, 0.2263], ["Ga", 0.8333, 0.6667, 0.2263], ["Ga", 0.8333, 0.1667, 0.2263], ["N", 0.1667, 0.6667, 0.2403], ["N", 0.3333, 1.0, 0.2403], ["N", 0.1667, 0.1667, 0.2403], ["N", 0.3333, 0.5, 0.2403], ["N", 0.5, 0.8333, 0.2403], ["N", 0.5, 0.3333, 0.2403], ["N", 0.6667, 0.6667, 0.2403], ["N", 0.8333, 1.0, 0.2403], ["N", 0.6667, 0.1667, 0.2403], ["N", 0.8333, 0.5, 0.2403], ["N", 0.0, 0.8333, 0.2403], ["N", 1.0, 0.3333, 0.2403], ["H", 0.3333, 1.0, 0.2625], ["H", 0.1667, 0.1667, 0.2625], ["H", 0.3333, 0.5, 0.2625], ["H", 0.5, 0.8333, 0.2625], ["H", 0.6667, 0.6667, 0.2625], ["H", 0.6667, 0.1667, 0.2625], ["H", 0.8333, 0.5, 0.2625], ["H", 0.0, 0.8333, 0.2625], ["H", 1.0, 0.3333, 0.2625], ["O", 0.0705, 0.891, 0.8904], ["Y", 0.4667, 0.0256, 0.8548], ["O", 0.7006, 0.0789, 0.8497], ["O", 0.3648, 0.5884, 0.906], ["Y", 0.9597, 0.5437, 0.8082], ["O", 0.4578, 0.9654, 0.9008], ["O", 0.5278, 0.9937, 0.9602], ["O", 0.5701, 0.4549, 0.8457], ["O", 0.9534, 0.7374, 0.7937], ["O", 0.2315, 0.4898, 0.7211], ["O", 0.8592, 0.1493, 0.7706], ["Y", 0.2723, 0.7045, 0.7391], ["O", 0.2666, 0.3106, 0.8458], ["O", 0.3556, 0.1674, 0.9582], ["Y", 0.0142, 0.6812, 0.877], ["Y", 0.8434, 0.472, 0.936], ["O", 0.119, 0.7857, 0.6475], ["O", 0.6955, 0.9761, 0.7216], ["O", 0.4774, 0.4792, 0.653], ["Y", 0.9325, 0.0002, 0.7863], ["O", 0.5202, 0.6906, 0.7013], ["O", 0.8321, 0.6457, 0.9595], ["O", 0.0214, 0.1882, 0.7032], ["Y", 0.8452, 0.0366, 0.9312], ["O", 0.0227, 0.9511, 0.7502], ["O", 0.3089, 0.122, 0.6485], ["Ge", 0.9731, 0.6524, 0.6716], ["Y", 0.4259, 0.2824, 0.8156], ["O", 0.2787, 0.1719, 0.9033], ["O", 0.391, 0.8852, 0.7097], ["Y", 0.7757, 0.3238, 0.6801], ["O", 0.4335, 0.6798, 0.7609], ["Y", 0.3796, 0.439, 0.7539], ["Y", 0.6515, 0.3862, 0.7444], ["O", 0.5721, 0.2227, 0.7076], ["Y", 0.486, 0.8176, 0.9294], ["O", 0.3309, 0.6764, 0.9604], ["O", 0.6752, 0.8404, 0.9589], ["Y", 0.9487, 0.7222, 0.7449], ["Y", 0.202, 0.8706, 0.8076], ["O", 0.6973, 0.8539, 0.9041], ["Y", 0.0342, 0.9867, 0.7039], ["O", 0.1888, 0.3467, 0.9566], ["Y", 0.4796, 0.7392, 0.8073], ["O", 0.2673, 0.0778, 0.7046], ["O", 0.5997, 0.1182, 0.7634], ["Y", 0.1405, 0.0927, 0.866], ["O", 0.718, 0.6075, 0.7562], ["O", 0.2395, 0.8626, 0.7613], ["O", 0.9658, 0.0137, 0.8317], ["Ge", 0.0033, 0.1907, 0.6654], ["O", 0.9746, 0.5023, 0.655], ["O", 0.1535, 0.3388, 0.6513], ["O", 0.1672, 0.3145, 0.7754], ["Y", 0.1739, 0.5132, 0.9337], ["Y", 0.3903, 0.0602, 0.7401], ["Y", 0.4319, 0.5362, 0.8645], ["O", 0.2789, 0.0565, 0.8345], ["O", 0.7527, 0.4099, 0.7884], ["Y", 0.6842, 0.666, 0.9319], ["O", 0.1189, 0.7005, 0.8369], ["O", 0.7805, 0.1906, 0.9242], ["O", 0.6142, 0.7258, 0.8424], ["Y", 0.5554, 0.1523, 0.9305], ["O", 0.8298, 0.534, 0.6995], ["O", 0.5044, 0.4422, 0.714], ["Y", 0.6748, 0.6363, 0.6802], ["O", 0.4135, 0.8898, 0.8177], ["Y", 0.292, 0.9337, 0.6728], ["O", 0.5469, 0.4789, 0.9004], ["Y", 0.5613, 0.8834, 0.6796], ["O", 0.3076, 0.5759, 0.8313], ["O", 0.0006, 0.0115, 0.9575], ["O", 0.6368, 0.3377, 0.6506], ["Y", 0.0398, 0.3514, 0.7436], ["Ge", 0.6818, 0.4712, 0.8756], ["Y", 0.7234, 0.2067, 0.8071], ["O", 0.6714, 0.8104, 0.6517], ["O", 0.5632, 0.2117, 0.8295], ["Y", 0.8594, 0.2706, 0.8796], ["O", 0.4988, 0.0014, 0.6513], ["Y", 0.1614, 0.9855, 0.9336], ["O", 0.0056, 0.4906, 0.9], ["Y", 0.7078, 0.6188, 0.8081], ["O", 0.8472, 0.1854, 0.6534], ["O", 0.827, 0.7955, 0.7105], ["Y", 0.3689, 0.3489, 0.9329], ["Y", 0.4486, 0.2782, 0.679], ["O", 0.7172, 0.834, 0.7876], ["O", 0.683, 0.3214, 0.8905], ["O", 0.5182, 0.5176, 0.9606], ["Y", 0.6548, 0.7653, 0.7416], ["O", 0.8473, 0.6743, 0.6506], ["O", 0.8294, 0.5566, 0.8473], ["Y", 0.3297, 0.5251, 0.6782], ["O", 0.1742, 0.8353, 0.9585], ["O", 0.6638, 0.3275, 0.9606], ["Ge", 0.7322, 0.1193, 0.7427], ["O", 0.9447, 0.1203, 0.8875], ["O", 0.0002, 0.0367, 0.6535], ["Y", 0.1519, 0.3764, 0.8197], ["O", 0.8095, 0.6034, 0.9011], ["O", 0.8264, 0.2844, 0.7257], ["O", 0.0769, 0.7676, 0.701], ["O", 0.064, 0.549, 0.7632], ["O", 0.9393, 0.3457, 0.8292], ["O", 0.348, 0.6941, 0.6532], ["Y", 0.7744, 0.9344, 0.8598], ["O", 0.4328, 0.2584, 0.765], ["O", 0.4842, 0.5013, 0.7958], ["O", 0.0065, 0.4863, 0.9626]]}, "definitions": "The barrier for holes is the channel's valence edge less the insulator's, and that for electrons is the insulator's conduction edge less the channel's. By our own rule, the glass's valence edge passes over one filled level for every 20 anions, which in oxides usually puts it 0.2 to 0.7 eV under the highest, and with nitrogen can put it further. Its conduction edge passes over up to as many empty levels that are spread over fewer than ten atoms.", "run_times": ["r²SCAN and HSE06 on the channel's crystal (4 atoms): 11 s on 16 vCPUs (Intel Xeon).", "melt, quench and vibrations of the glass with PET-MAD, 6 runs (102 atoms): 1,871 to 2,414 s each on 4 vCPUs (AMD EPYC).", "r²SCAN relaxation of the glass in the DFT code, 6 runs (102 atoms): 98 to 624 s each on 16 vCPUs (AMD EPYC, Intel Xeon).", "levels of the glass in the DFT code, once with HSE06 and twice with dielectric-dependent PBE0, 6 runs (102 atoms): 243 to 531 s each on 16 vCPUs (AMD EPYC, Intel Xeon).", "melt and quench of the insulator on the channel with PET-MAD, 10 runs (279 atoms): 704 to 1,268 s each on 16 vCPUs (AMD EPYC, Intel Xeon).", "r²SCAN relaxation of the stack in the DFT code, 10 runs (369 atoms): 360 to 1,029 s each on 16 vCPUs (Intel Xeon)."]}